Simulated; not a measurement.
{"formula": "CeDy2TmN4", "space_group": "P2/m", "property": "magnetic ground state among collinear orders", "method": {"name": "r²SCAN", "program": "our DFT code", "known_error": "On compounds of Ce, Yb and the actinides in our tests, it told rightly whether a magnet has a net moment or is an antiferromagnet in 29 of 41, and gave moments to 30 of 43 that have no magnetic order. Its competing phases and elements may have used any of our builds. Put on one zero, their energies agreed within 0.13 meV per atom in nine of ten, but about one magnetic run in fifty ended in another state."}, "notes": ["The moments are spins alone, and a site's is that within a sphere whose radius is about 0.4 of its atom's shortest bond.", "The polarisation is averaged over about 0.1 eV.", "Dy and Tm are calculated as trivalent, with their 4f electrons held in the core, so those moments and levels are left out. Their PAW files are pslibrary's, regenerated with an added f projector that was set by agreement with VASP.", "r²SCAN leaves the 4f electron of trivalent Ce at the Fermi level, which can make an insulator a metal. A partly filled 4f shell has several states in r²SCAN, and a calculation can end in one that is up to 0.1 eV per atom above the lowest.", "r²SCAN can give a metal moments that are too large, or that the real one lacks, and can choose the wrong order.", "The moment on Ce is the spin alone, without the orbital moment, which opposes the spin and is usually larger."], "caution": "Some of these results are doubtful; see the notes after them.", "values": {"magnetic_order_without_the_4f_moments_of_Dy_and_Tm": "ferromagnetic", "kind_of_order_is_decided_in_this_method": false, "net_moment_without_the_4f_moments_of_Dy_and_Tm_μB_per_formula_unit": 0.5, "magnetisation_without_the_4f_moments_of_Dy_and_Tm_T": 0.049, "site_moments_without_the_4f_moments_of_Dy_and_Tm_μB": {"Ce": 0.42}, "spin_polarisation_at_fermi_level_percent_without_the_4f_moments_of_Dy_and_Tm": 70, "list_of_orders": [{"order": "spins opposed in none of the Ce–Ce pairs at 3.47 Å and all at 6.00 Å", "energy_meV_per_magnetic_atom": -1.4}, {"order": "parallel spins", "energy_meV_per_magnetic_atom": 0}, {"order": "spins opposed in none of the Ce–Ce pairs at 3.47 Å and half at 6.00 Å", "energy_meV_per_magnetic_atom": 1.0}, {"order": "spins opposed in half of the Ce–Ce pairs at 3.47 Å and all at 6.00 Å", "energy_meV_per_magnetic_atom": 6.6}, {"order": "spins opposed in all of the Ce–Ce pairs at 3.47 Å and all at 6.00 Å", "energy_meV_per_magnetic_atom": 13.2}]}, "structure": {"cell": {"a": 6.005, "b": 3.47, "c": 6.003, "beta": 109.31}, "sites": [["Ce", "1a", 0, 0, 0], ["Dy", "1f", 0, 0.5, 0.5], ["Dy", "1g", 0.5, 0, 0.5], ["Tm", "1e", 0.5, 0.5, 0], ["N", "2m", 0.2534, 0, 0.7533], ["N", "2n", 0.2546, 0.5, 0.2509]], "relaxed_in": "r²SCAN", "starting_structure": "a calculated one from the Alexandria database"}, "ground_state": {"method": "r²SCAN", "program": "our DFT code", "energy_above_hull_meV_per_atom": 25}, "notes_on_the_results": {"notes": ["By their coarse meshes of k-points, the list's energies can be several meV off.", "The magnetic order is undecided, since the lowest states are too close to rank with confidence. One of them has opposed spins and no net moment, and the values are for another.", "This is the lowest state found from 11 collinear starts. The list's distances and energies, per Ce, are from rougher runs with fewer k-points, on the structure relaxed from parallel spins. With the full k-points, and relaxed only where that promised a gain, the best other state lies 0.3 meV per Ce higher. The list leaves out further states, from +8.7 up."]}}